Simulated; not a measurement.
{"formula": "Rh8Pt2Al", "space_group": "C2/m", "property": "Bader charges", "method": {"name": "r²SCAN, with Bader's analysis of the density", "program": "our DFT code", "known_error": "In our tests on over 100 crystals, our DFT code's and VASP's mean charges of an element differed by 0.01 e in the median, and by about 0.3 e at most, in perchlorates, where our DFT code's match a calculation with all the electrons."}, "notes": ["Sites are numbered by element in the order of the structure's list, and are given only where an element's atoms differ by 0.05 e or more.", "A Bader charge is not an oxidation state: in a salt it's usually smaller, and in an alloy it also counts how the atoms share the space.", "Our own script averages the atoms' charges, and gives any maximum of the density on a bond between two like atoms of a non-metal or metalloid to those atoms.", "Electrons between the atoms, as in an electride, count as an atom's unless the density has a maximum there.", "The values leave out spin–orbit coupling."], "structure": {"cell": {"a": 13.774, "b": 3.83, "c": 6.039, "beta": 105.18}, "sites": [["Rh", "4i", 0.0885, 0, 0.4497], ["Rh", "4i", 0.179, 0, 0.9124], ["Rh", "4i", 0.3657, 0, 0.8212], ["Rh", "4i", 0.4567, 0, 0.2705], ["Pt", "4i", 0.2751, 0, 0.361], ["Al", "2a", 0, 0, 0]], "relaxed_in": "r²SCAN", "starting_structure": "a calculated one from the Alexandria database"}, "values": {"mean_charges_e": {"Rh": -0.19, "Pt": -0.28, "Al": 2.08}, "charges_of_unlike_sites_e": {"Rh1": -0.09, "Rh2": -0.12, "Rh3": -0.25, "Rh4": -0.29}, "mean_basin_volumes_Å3": {"Rh": 14.6, "Pt": 15.7, "Al": 5.2}}, "ground_state": {"method": "r²SCAN", "program": "our DFT code", "energy_above_hull_meV_per_atom": 40, "magnetic_order": "none"}, "run_times": {"this_property": ["Our DFT code, r²SCAN single point with Bader charges (11 atoms, 600 k-points): 25 s on 16 vCPUs (Intel Xeon)."]}}